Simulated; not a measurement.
{"formula": "CoFeN2", "space_group": "R3m", "property": "electric field gradients and quadrupole couplings", "method": {"name": "r²SCAN", "program": "dft", "known_error": "In our tests on 74 crystals, none a known magnet or with a U, 83 quadrupole couplings lay typically 10% from the measured ones, but small ones can be far off, and in four salts with nearly degenerate d orbitals Fe's Mössbauer splittings were mostly 1.6 to 3 times too large."}, "notes": ["The gradients are for atoms at rest. Vzz is the tensor's principal value of largest size. A coupling is the size of eQVzz/h, for the isotope's tabulated quadrupole moment Q (Stone, IAEA, INDC(NDS)-0833, 2021). A site's number counts its element's sites in the structure's order.", "The gradients are those of the magnetic state, whose order, uneven filling of the orbitals or slight distortion can give a site a gradient or an asymmetry that the structure's symmetry forbids. Where it makes a site's atoms differ, the largest is given. An NQR line leaves out the hyperfine field of that order, which would split it.", "The remaining notes are on the crystal's structure and ground state.", "r²SCAN can give a metal moments that are too large, or that the real one lacks, and can choose the wrong order."], "caution": "Some of these results are doubtful; see the notes after them.", "values": {"sites": {"Co": {"Vzz_1e21_V_per_m2": -2.85, "asymmetry": 0.02, "Vzz_axis": "at 54° to its shortest bond (to N)", "isotope": "59Co", "quadrupole_coupling_size_MHz": 28.9, "highest_NQR_line_MHz": 6.2}, "Fe": {"Vzz_1e21_V_per_m2": 1.6, "asymmetry": 0.91}, "N1": {"Vzz_1e21_V_per_m2": -1.44, "asymmetry": 0.26, "isotope": "14N", "quadrupole_coupling_size_MHz": 0.71, "highest_NQR_line_MHz": 0.578}, "N2": {"Vzz_1e21_V_per_m2": -1.14, "asymmetry": 0.05, "isotope": "14N", "quadrupole_coupling_size_MHz": 0.563, "highest_NQR_line_MHz": 0.43}}}, "structure": {"cell": {"a": 3.073, "c": 15.015}, "sites": [["Co", "3a", 0, 0, 0], ["Fe", "3a", 0, 0, 0.4977], ["N", "3a", 0, 0, 0.3734], ["N", "3a", 0, 0, 0.8742]], "relaxed_in": "r²SCAN", "starting_structure": "a guess, made by putting other elements into another crystal's structure, and relaxing or resizing it with learned potentials"}, "ground_state": {"method": "r²SCAN", "program": "dft", "energy_above_hull_meV_per_atom": 139, "magnetic_order": "antiferromagnetic"}, "notes_on_the_results": {"notes": ["By Löwdin's projections, Co's d orbitals hold 7.43 electrons, and dxy + dx²−y² − (dxz + dyz)/2 − dz² is −0.06, with z along the axis of Vzz. These counts move charge from anions to cations, so they compare only between sites with like neighbours, and to about 0.03 electron. A positive imbalance makes Vzz more positive, but uneven p orbitals, which aren't counted, often outweigh it.", "At Fe, N1 and N2, a coarser mesh of k-points may change the gradient by up to a quarter, or by 0.04 × 10²¹ V/m² where it is small.", "Where the asymmetry is near 1, Vzz's sign and axis say little.", "The remaining notes are on the crystal's structure and ground state.", "In its magnetic order, a distortion strains the crystal by up to 2.3% and shifts atoms by up to 0.02 Å, which is averaged out in the structure that is given."]}, "run_times": {"this_property": ["r²SCAN single point with electric field gradients, 2 runs (8 atoms, spin-polarised): 1.9 min (2,380 k-points) and 3.6 min (4,800 k-points) on 16 vCPUs (Intel Xeon).", "r²SCAN single point (8 atoms, 1,008 k-points, spin-polarised): 23 s on 16 vCPUs (AMD EPYC).", "Together these used 94 vCPU-minutes."]}}